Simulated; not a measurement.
{"film": "amorphous Ga₂O₃", "defect": "one added H", "series": "Added H atoms in amorphous Ga₂O₃, from site to site", "method": "Plane-wave PAW DFT in our DFT code, at the one k-point (¼, ¼, ¼) and at the film's own fixed lattice. r²SCAN found the structures, with the middle of a smooth cutoff at 330 eV in the searches and then at 540 eV. HSE06, DD-PBE0 and HISS are single points at those structures, at 510 eV. DD-PBE0 has 1/ε∞ = 0.307 of exact exchange, by the film's calculated ε∞, and HISS is a double range-separated hybrid. An even number of electrons was relaxed without spin, and then tested for a lower magnetic state in r²SCAN, but in the hybrids only at saddles with a narrow gap. \"HSE06, relaxed\" is no single point, but has each structure converged again in HSE06. At each charge DFT relaxed starting structures about the site, and for a full shell that stayed there a learned potential proposed more. The lowest form at the site was taken, which needn't be the lowest in the cell. Where hops were searched, it then settled, step by step, into any lower minimum that it reaches with its electrons kept, either over less than 0.2 eV or, if that minimum is no hop away, by a way no higher than its lowest hop. Values are for the settled form unless they say otherwise. H was searched throughout one sphere, of radius 3.5 Å about an O, so its forms lie at different places. At +1 it's a hydroxyl. At −1 it was searched as H⁻ on metal, and separately as a hydroxyl beside two electrons that metals trap within 4.2 Å of the H, and a level takes the lower of those in each method unless it says otherwise. That second search mostly began by drawing two metals together as the O between them made way. It had no learned potential, hops or settling, so how fast its form arises is unknown, and charge 0 wasn't started from it. A hop moves an O or H by over 1.5 Å to another site, or changes what an H is bonded to. It keeps any trapped electrons at every minimum and saddle on its way, and in r²SCAN has a barrier back of at least 0.15 eV. Its barrier is r²SCAN's highest saddle over the start, with no zero-point energy or correction for images. Where it has several, those within 0.1 eV of that one were tested too, and some lower ones, as where its prefactor is large. Its rate adds the waiting time over any of them that lengthens the wait by a quarter or more in some method. An untested one may still be the slowest. A rate is along that one way, and counts no time in any minimum but the start. A hop's end may fall further. A single hop may be undone, so these aren't the activation energies of diffusion. Climbing-image nudged elastic bands (NEBs) ran towards the likeliest neighbouring minima. A saddle was sought at each hump, and any that converged was relaxed down both sides, until saddles, or NEBs with no hump, joined the two ends, or a few rounds had run. The lowest hops found are given, with each sort of end in turn. Rates are from harmonic transition-state theory with quantum modes and no thermal expansion, times Skodje and Truhlar's tunnelling factor for a parabolic barrier. A prefactor is one saddle's rate divided by exp(−barrier/kT), so it includes the zero-point energy, which the barrier leaves out. Every method's rate has r²SCAN's prefactor, in which any other mode within 15 cm⁻¹ of zero counts as 15. The modes are the whole cell's, at the lower cutoff. Structures and charges are r²SCAN's. In, Ga and Zn count as bonded to O within 2.65, 2.35 and 2.5 Å, and to H within 2.45, 2.2 and 2.25. A bond to O is broken or made if it passes that by 0.15 Å on both sides. Coordinates are in Å from the O, the vacant site, the H or the middle of two H.", "film's_making": "The film is modelled by 8 cubic, periodic and stoichiometric cells of 180 atoms, with no surface and no hydrogen of their own. A learned potential cooled each from a melt, at 10 K/ps from 1,900 to 700 K, at no pressure. r²SCAN relaxed the cells to zero pressure, though a cube keeps a shear stress of about 1 GPa, and aged them: it put a vacancy (neutral, and +2) or a proton at each O, or a hydride beside each metal atom, relaxed, undid that and relaxed again, and kept any form that was over 0.04 eV lower with no O–O or metal–metal bond. A wider search can still find lower ones. A sputtered or ALD film isn't made so, and its structure may differ.", "known_errors": "At 34 sites r²SCAN's search was repeated with twice the effort and another seed. Of their 50 lowest barriers, 37 stayed within 0.05 eV. The rest moved by a median of 24%, and three several-fold, mostly as the defect began in another form. At the full cutoff and with opposite finite differences, 12 hops' r²SCAN prefactors moved by 0.08 of a decade (root mean square; 20%), but the harmonic approximation itself wasn't tested. Converged again in cells eight times as large, in r²SCAN at the lower cutoff, 61 barriers moved by 0.10 eV (root mean square; 12% of their mean), and most where the defect rearranges the film widely. Nine more had saddles whose filled level lay over r²SCAN's conduction edge or within 0.3 eV of it, and at least four of those ionised. Even with their electrons kept at the defect, the nine fell by 25% on average (17% in HSE06 at those structures), and two by over 75%. At the same structures, 31 r²SCAN barriers differed in VASP by 0.05 eV (root mean square; 6%). Against the RPA at the same structures, 36 barriers of defects with H were on average 12% lower in r²SCAN, and 7 to 8% in HSE06 and DD-PBE0, while HISS's scattered by 12%. For 24 of bare vacancies, the root mean square difference was 5% in HSE06 and DD-PBE0, 10% in r²SCAN and 14% in HISS. ", "lab_check": "We found no measurement of single hops in a film, or of H⁻'s, so only H⁺'s long-range diffusion was tested. For H⁺ in crystalline In₂O₃, HSE06's diffusivity at 450 °C was 6 times the measured one, within our bar of 30 times, but its activation energy was 44% (0.21 eV) too high, which misses our bar of 25%. In amorphous InGaZnO₄, HSE06's diffusivity (a geometric mean of eight cells) was off from four measured ones by a factor of 12 (from the logarithms' root mean square), within the bar of 30, being about 12 times too low at 100 °C and 19 times too high at 400. Its activation energy was 54% (0.44 eV) over the slope through those four, which misses the bar of 25%, and the other methods' were 46 to 68% over. The search was widened after the first comparison, in which HSE06 had a factor of 14 and 61%. The four are from one study, by way of a later paper's figure, of films rich in H whose ratio we took to be 1:1:1, and don't lie on one line: deuterium's slope up to 200 °C is 0.89 eV, and H's from 300 °C is 1.29. In crystalline ZnO, where we set no bar as measured slopes disagree, HSE06's diffusivity at 300 °C was about 85 times two measured ones, which traps may lower. Models of films' anneals and transistors' drift that were built on like calculations have missed their tests against measurements.", "cell": {"atoms": "Ga72 O108", "side_Å": 12.82, "film's_density_g/cm³": 5.26}, "site": "cell 4, site 104, an O that was chosen at random, apart from its cell's others", "charges": [{"charge": "+1", "start": {"hydrogen_is": "a hydroxyl", "hydrogen": [{"nearest_O_Å": 1.008, "next_O_Å": 1.52, "between_those_O_Å": 2.52, "Bader_charge_e": 0.63}]}, "search": "17 relaxations at neighbouring places, 46 NEBs and 63 saddles", "hops": [{"hop": "the proton moves to another O", "saddles_on_the_way": 2, "H_moves_Å": [0.86], "film's_change": {"furthest_move": "O by 1.92 Å", "move_over_0.5_Å": "3 O and 4 Ga", "bonds_broken": "3 Ga–O", "bonds_made": "5 Ga–O"}, "saddle": {"its_unstable_mode_moves_most": "O", "hydrogen": [{"nearest_O_Å": 0.974, "next_O_Å": 2.22, "between_those_O_Å": 2.59, "nearest_O's_metals": "Ga at 1.99 Å (4 O), Ga at 2.09 Å (5 O), Ga at 2.12 Å (5 O)", "Bader_charge_e": 0.6}], "moving_O's_metals": "Ga at 1.82 Å (5 O), Ga at 1.84 Å (5 O)", "imaginary_wavenumber_cm⁻¹": 126}, "end": {"hydrogen_is": "a hydroxyl", "hydrogen": [{"nearest_O_Å": 0.967, "next_O_Å": 2.06, "between_those_O_Å": 2.56, "nearest_O's_metals": "Ga at 1.92 Å (4 O), Ga at 1.94 Å (5 O)", "Bader_charge_e": 0.59}]}, "end_over_the_start_eV": {"r²SCAN": 0.37, "HSE06": 0.34, "DD-PBE0": 0.29, "HISS": 0.29, "HSE06, relaxed": 0.33}, "barrier's_range_across_methods": {"eV": 0.03, "percent_of_their_mean": 4}, "zero-point_change_eV": 0.01, "rates": {"100 °C": {"prefactor_THz": 3.2, "log10_of_the_rate_per_second": {"r²SCAN": 1.5, "HSE06": 1.1, "DD-PBE0": 1.4, "HISS": 1.0, "HSE06, relaxed": 1.1}, "range_in_decades": 0.5, "H's_rate_over_D's": 0.8}, "250 °C": {"prefactor_THz": 3.8, "log10_of_the_rate_per_second": {"r²SCAN": 4.7, "HSE06": 4.5, "DD-PBE0": 4.6, "HISS": 4.4, "HSE06, relaxed": 4.5}, "range_in_decades": 0.3, "H's_rate_over_D's": 0.8}, "400 °C": {"prefactor_THz": 4.3, "log10_of_the_rate_per_second": {"r²SCAN": 6.5, "HSE06": 6.3, "DD-PBE0": 6.4, "HISS": 6.3, "HSE06, relaxed": 6.3}, "range_in_decades": 0.3, "H's_rate_over_D's": 0.9}}}, {"hop": "the proton moves to another O", "saddles_on_the_way": 3, "H_moves_Å": [1.83], "film's_change": {"furthest_move": "O by 1.91 Å", "move_over_0.5_Å": "3 O and 4 Ga", "bonds_broken": "3 Ga–O", "bonds_made": "5 Ga–O"}, "saddle": {"its_unstable_mode_moves_most": "H", "hydrogen": [{"nearest_O_Å": 1.081, "next_O_Å": 1.5, "between_those_O_Å": 2.53, "nearest_O's_metals": "Ga at 1.91 Å (5 O), Ga at 2.03 Å (4 O), Ga at 2.13 Å (5 O)", "Bader_charge_e": 0.64}], "imaginary_wavenumber_cm⁻¹": 220}, "end": {"hydrogen_is": "a hydroxyl", "hydrogen": [{"nearest_O_Å": 0.968, "next_O_Å": 2.44, "between_those_O_Å": 2.63, "nearest_O's_metals": "Ga at 1.87 Å (5 O), Ga at 2.03 Å (5 O)", "Bader_charge_e": 0.6}]}, "end_over_the_start_eV": {"r²SCAN": 0.31, "HSE06": 0.34, "DD-PBE0": 0.32, "HISS": 0.38, "HSE06, relaxed": 0.33}, "barrier's_range_across_methods": {"eV": 0.09, "percent_of_their_mean": 10}, "zero-point_change_eV": -0.08, "rates": {"100 °C": {"prefactor_THz": 78.0, "log10_of_the_rate_per_second": {"r²SCAN": 2.2, "HSE06": 1.9, "DD-PBE0": 1.7, "HISS": 1.0, "HSE06, relaxed": 1.9}, "range_in_decades": 1.2, "H's_rate_over_D's": 1.8}, "250 °C": {"prefactor_THz": 42.0, "log10_of_the_rate_per_second": {"r²SCAN": 5.3, "HSE06": 5.0, "DD-PBE0": 5.0, "HISS": 4.4, "HSE06, relaxed": 5.1}, "range_in_decades": 0.8, "H's_rate_over_D's": 1.5}, "400 °C": {"prefactor_THz": 31.0, "log10_of_the_rate_per_second": {"r²SCAN": 7.0, "HSE06": 6.8, "DD-PBE0": 6.8, "HISS": 6.3, "HSE06, relaxed": 6.9}, "range_in_decades": 0.6, "H's_rate_over_D's": 1.4}}}, {"hop": "the proton moves to another O", "saddles_on_the_way": 5, "at_the_highest": "a rearrangement on the way", "H_moves_Å": [5.36], "film's_change": {"furthest_move": "O by 3.63 Å", "move_over_0.5_Å": "4 O and 2 Ga", "bonds_broken": "6 Ga–O", "bonds_made": "5 Ga–O"}, "saddle": {"its_unstable_mode_moves_most": "H", "hydrogen": [{"nearest_O_Å": 0.97, "next_O_Å": 2.14, "between_those_O_Å": 2.95, "nearest_O's_metals": "Ga at 1.96 Å (5 O), Ga at 2.04 Å (5 O)", "Bader_charge_e": 0.57}], "imaginary_wavenumber_cm⁻¹": 88}, "end": {"hydrogen_is": "a hydroxyl", "hydrogen": [{"nearest_O_Å": 0.964, "next_O_Å": 2.15, "between_those_O_Å": 2.5, "nearest_O's_metals": "Ga at 1.92 Å (5 O), Ga at 1.94 Å (5 O)", "Bader_charge_e": 0.59}]}, "end_over_the_start_eV": {"r²SCAN": 0.71, "HSE06": 0.57, "DD-PBE0": 0.47, "HISS": 0.37, "HSE06, relaxed": 0.57}, "barrier's_range_across_methods": {"eV": 0.06, "percent_of_their_mean": 6}, "zero-point_change_eV": 0.0, "other_saddles_that_slow_it": [{"over_r²SCAN's_highest_eV": {"r²SCAN": 0.0, "HSE06": -0.02, "DD-PBE0": -0.02, "HISS": -0.04}, "imaginary_wavenumber_cm⁻¹": 134, "zero-point_change_eV": 0.0, "prefactor_THz": {"100 °C": 4.4, "250 °C": 5.2, "400 °C": 5.9}}], "rates": {"100 °C": {"prefactor_THz": 5.8, "log10_of_the_rate_per_second": {"r²SCAN": -2.2, "HSE06": -2.3, "DD-PBE0": -2.0, "HISS": -2.8, "HSE06, relaxed": -2.3}, "range_in_decades": 0.8, "H's_rate_over_D's": 0.9}, "250 °C": {"prefactor_THz": 6.8, "log10_of_the_rate_per_second": {"r²SCAN": 2.1, "HSE06": 2.0, "DD-PBE0": 2.2, "HISS": 1.7, "HSE06, relaxed": 2.0}, "range_in_decades": 0.5, "H's_rate_over_D's": 0.9}, "400 °C": {"prefactor_THz": 7.7, "log10_of_the_rate_per_second": {"r²SCAN": 4.4, "HSE06": 4.4, "DD-PBE0": 4.5, "HISS": 4.1, "HSE06, relaxed": 4.4}, "range_in_decades": 0.4, "H's_rate_over_D's": 0.9}}, "notes": ["Its rates, and H's over D's (in r²SCAN), count the other saddle given too, while the barrier and the prefactor beside them are those of r²SCAN's highest alone. A height over it is from single points at both saddles, as the search left them, with spin tested only at a narrow gap. Relaxed HSE06 takes HSE06's."]}]}, {"charge": "−1", "start": {"hydrogen_is": "H on metal", "hydrogen": [{"nearest_O_Å": 2.493, "its_metals": "Ga at 1.58 Å (3 O), Ga at 2.06 Å (5 O)", "Bader_charge_e": -0.43}]}, "search": "22 relaxations at neighbouring places, 20 NEBs and 7 saddles", "ionising": "It can give electrons to the conduction band, as it becomes a hydroxyl. In r²SCAN the lowest such way found has its top 2.07 eV over the start. That is only an upper bound, and has no rate, since the band lies well over its true edge at this k-point.", "hops": [{"hop": "from H on metal to a hydroxyl", "saddles_on_the_way": 1, "H_moves_Å": [2.43], "film's_change": {"furthest_move": "Ga by 1.14 Å", "move_over_0.5_Å": "1 Ga", "bonds_broken": "2 Ga–O", "bonds_made": "1 Ga–O"}, "saddle": {"its_unstable_mode_moves_most": "H", "hydrogen": [{"nearest_O_Å": 1.351, "next_O_Å": 2.36, "between_those_O_Å": 2.66, "nearest_O's_metals": "Ga at 1.88 Å (5 O), Ga at 2.01 Å (5 O), Ga at 2.03 Å (5 O)", "its_metals": "Ga at 1.67 Å (3 O), Ga at 2.03 Å (5 O)", "Bader_charge_e": 0.08}], "imaginary_wavenumber_cm⁻¹": 1226}, "end": {"hydrogen_is": "a hydroxyl", "hydrogen": [{"nearest_O_Å": 1.013, "next_O_Å": 1.54, "between_those_O_Å": 2.54, "nearest_O's_metals": "Ga at 1.95 Å (5 O), Ga at 2.03 Å (5 O), Ga at 2.18 Å (4 O)", "Bader_charge_e": 0.64}], "trapped_electrons": {"of_the_highest_filled_level": "Ga with 4 O has 21% (and gains 0.65 e), Ga with 4 O has 19% (and gains 0.55 e)", "closest_of_those_metals": "Ga–Ga at 2.39 Å, against 2.98 in the perfect film"}}, "end_over_the_start_eV": {"r²SCAN": 0.3, "HSE06": 0.26, "DD-PBE0": 0.31, "HISS": 0.38, "HSE06, relaxed": 0.26}, "barrier's_range_across_methods": {"eV": 0.35, "percent_of_their_mean": 20}, "zero-point_change_eV": -0.08, "rates": {"100 °C": {"prefactor_THz": 340.0, "log10_of_the_rate_per_second": {"r²SCAN": -7.4, "HSE06": -8.7, "DD-PBE0": -9.9, "HISS": -12.1, "HSE06, relaxed": -8.7}, "range_in_decades": 4.7, "H's_rate_over_D's": 3.3}, "250 °C": {"prefactor_THz": 120.0, "log10_of_the_rate_per_second": {"r²SCAN": -1.6, "HSE06": -2.5, "DD-PBE0": -3.4, "HISS": -4.9, "HSE06, relaxed": -2.5}, "range_in_decades": 3.4, "H's_rate_over_D's": 2.0}, "400 °C": {"prefactor_THz": 83.0, "log10_of_the_rate_per_second": {"r²SCAN": 1.8, "HSE06": 1.0, "DD-PBE0": 0.4, "HISS": -0.9, "HSE06, relaxed": 1.0}, "range_in_decades": 2.6, "H's_rate_over_D's": 1.7}}}, {"hop": "H moves among the metals", "saddles_on_the_way": 1, "H_moves_Å": [2.36], "film's_change": {"furthest_move": "Ga by 0.89 Å", "move_over_0.5_Å": "6 Ga and 6 O", "bonds_broken": "5 Ga–O", "bonds_made": "3 Ga–O"}, "saddle": {"its_unstable_mode_moves_most": "H", "hydrogen": [{"nearest_O_Å": 2.362, "its_metals": "Ga at 1.62 Å (4 O)", "Bader_charge_e": -0.46}], "imaginary_wavenumber_cm⁻¹": 173}, "end": {"hydrogen_is": "H on metal", "hydrogen": [{"nearest_O_Å": 2.27, "Bader_charge_e": -0.49}]}, "end_over_the_start_eV": {"r²SCAN": 1.66, "HSE06": 1.62, "DD-PBE0": 1.58, "HISS": 1.56, "HSE06, relaxed": 1.62}, "barrier's_range_across_methods": {"eV": 0.09, "percent_of_their_mean": 5}, "zero-point_change_eV": 0.03, "rates": {"100 °C": {"prefactor_THz": 1.2, "log10_of_the_rate_per_second": {"r²SCAN": -13.5, "HSE06": -12.9, "DD-PBE0": -12.3, "HISS": -12.3, "HSE06, relaxed": -12.9}, "range_in_decades": 1.2, "H's_rate_over_D's": 1.2}, "250 °C": {"prefactor_THz": 1.5, "log10_of_the_rate_per_second": {"r²SCAN": -6.1, "HSE06": -5.7, "DD-PBE0": -5.2, "HISS": -5.2, "HSE06, relaxed": -5.7}, "range_in_decades": 0.9, "H's_rate_over_D's": 1.1}, "400 °C": {"prefactor_THz": 1.6, "log10_of_the_rate_per_second": {"r²SCAN": -2.0, "HSE06": -1.7, "DD-PBE0": -1.3, "HISS": -1.3, "HSE06, relaxed": -1.7}, "range_in_decades": 0.7, "H's_rate_over_D's": 1.1}}}]}], "note_on_the_runs": "A run of rough relaxations has up to four, with the time of all and the steps of the longest.", "run_times": ["rough r²SCAN relaxations of a search, in our DFT code, 11 runs (181 atoms): 105 to 1,010 s each on 8 vCPUs (AMD EPYC).", "rough r²SCAN bands, with their saddles and descents, in our DFT code, 66 runs (181 atoms): 195 to 2,391 s each on 8 vCPUs (AMD EPYC, Intel Xeon).", "r²SCAN saddle search and single point, in our DFT code, 6 runs (181 atoms): 245 to 369 s each on 8 vCPUs (AMD EPYC).", "single points in HSE06, DD-PBE0, HISS, with the search for lower states, in our DFT code, 10 runs (181 atoms): 36 to 57 s each on one H200.", "HSE06 saddle search and single point, in our DFT code, 5 runs (181 atoms): 23 to 31 s each on one H200.", "r²SCAN relaxation and single point, in our DFT code, 5 runs (181 atoms): 223 to 329 s each on 8 vCPUs (AMD EPYC).", "HSE06 relaxation and single point, in our DFT code, 5 runs (181 atoms): 19 to 23 s each on one H200.", "the whole cell's rough r²SCAN force constants, by finite differences, in our DFT code, 7 runs (181 atoms): 166 to 231 s each on one H200.", "the whole cell's rough r²SCAN force constants, by finite differences, in our DFT code (181 atoms): 193 s on one H100.", "single points in r²SCAN, HSE06, DD-PBE0, HISS, with the search for lower states, in our DFT code, 2 runs (181 atoms): 38 to 42 s each on one H100."]}